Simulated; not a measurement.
{"formula": "MgGeO3", "space_group": "C2/c", "property": "point defect", "of": {"defect": "Li on Mg's site", "site": ["Mg", "4e", 0, 0.7305, 0.25]}, "method": {"name": "DD-RSH-CAM supercell at one k-point, with the atoms held where r²SCAN left them after a search in PBEsol, and corrected for its size", "program": "VASP 6.6.1, with our DFT code for the band gap and the permittivities, and pydefect 0.10.1 for the correction", "known_error": "Four deep acceptors' levels were 0.4 to 1.2 eV deeper than measured."}, "notes": ["Only the nearest neighbours are listed, so longer bonds may be left out.", "In our tests on nine oxides of Zn, Cd or main-group metals, DD-RSH-CAM's gap was always wider than the measured one, by 0.7 eV on average. So this gap may be too wide, and levels may lie nearer one edge or both than is given.", "The remaining notes are on the crystal's structure and ground state.", "The gap in r²SCAN is typically 20 to 30% too narrow, by our tests."], "caution": "Some of these results are doubtful; see the notes after them.", "structure": {"cell": {"a": 9.604, "b": 8.931, "c": 5.163, "beta": 100.84}, "sites": [["Mg", "4e", 0, 0.0926, 0.25], ["Mg", "4e", 0, 0.7305, 0.25], ["Ge", "8f", 0.1997, 0.4052, 0.29], ["O", "8f", 0.116, 0.0904, 0.6309], ["O", "8f", 0.1172, 0.2566, 0.1182], ["O", "8f", 0.1389, 0.4302, 0.5981]], "relaxed_in": "r²SCAN", "starting_structure": "a measured one from the Crystallography Open Database"}, "values": {"host_band_gap_eV": 6.64, "stable_charges": [0, -1], "further_charges_may_be_stable": true, "transition_levels": [{"charges": "0/-1", "above_valence_band_eV": 2.46, "below_conduction_band_eV": 4.17}]}, "ground_state": {"method": "r²SCAN", "program": "our DFT code", "energy_above_hull_meV_per_atom": 0, "magnetic_order": "none"}, "notes_on_the_results": {"notes": ["Charges from +1 to −1 were calculated, in a supercell of 80 atoms whose images lie 10.0 Å apart. There, at one mean-value k-point, away from Γ, VASP relaxed seven defect structures with PBEsol, and then, with r²SCAN, the best at each charge that the defect held. A relaxation stops, often at its first step in the second functional, once it is predicted to gain under 4 meV more in the first or 8 meV in the second, and that gain is counted. One that runs out of steps may have up to 50 meV left. The size correction (after Kumagai and Oba) uses a static permittivity of 7.5 to 9.0 by axis. Of two sites it is on the one that is lowest at a charge of −1, by 0.12 eV in PBEsol. Its other charges were started only there, and on another site its levels may differ.", "VASP then ran DD-RSH-CAM on three of the defect's structures and on the perfect cell, with the atoms held. Those are the states that were stable in r²SCAN or might become so, and the hybrid hasn't tested any other charge. The valence-band top is the perfect cell's highest level, moved by r²SCAN's step from its k-point to the true top, and the gap of 6.6 eV is DD-RSH-CAM's by our DFT code. DD-RSH-CAM's share of exact exchange falls from 100% at short range to 32% at long range, which is the inverse of the crystal's electronic permittivity, and is half way between at 0.3 Å.", "As the Fermi level rises through the gap, the defect's charge goes from 0 to −1. (0/−1) lies 2.46 eV above the valence-band top and 4.17 eV below the conduction-band bottom. No positive state was found to be stable in the gap (but no starting structure put a second hole into the first one's distortion).", "Counting from the valence-band top, the study from r²SCAN's energies, in HSE06's gap of 4.6 eV, has (0/−1) at 1.45 eV. That puts (0/−1) 3.14 eV below HSE06's conduction-band bottom. That study's energy at a charge of 0 isn't plain r²SCAN's, whose self-interaction tends to spread a carrier. The trapped hole's energy is taken from its orbital, as calculated in the same structure without that carrier.", "At a charge of −1, it has 6 O at 2.04 to 2.25 Å, where Mg had 6 O at 2.02 to 2.20 Å. At a charge of 0, with one unpaired electron and 79% of the atoms' spin on one O, it has 6 O at 1.94 to 2.26 Å, where Mg had 6 O at 2.02 to 2.20 Å.", "At a charge of 0, DD-RSH-CAM leaves a force of 1.4 eV/Å, net of any in the perfect cell, on an atom, so that state might gain up to some tenths of an eV by relaxing. With self-interaction taken out, the study in r²SCAN traps a hole 1.45 eV from the valence-band top, at a charge of 0. Methods can differ by half an eV or more on such a carrier, even on one structure."]}, "run_times": {"this_property": ["Our DFT code, r²SCAN DFPT permittivity and Born charges with their ground state (20 atoms, 48 k-points, further k-points of its own for the field's response): 17 s on 16 vCPUs (AMD EPYC).", "Our DFT code, RPA@r²SCAN dielectric matrix at one q-point with its ground state (20 atoms, 2 k-points, 907 empty bands, 150 eV screening cutoff): 16 s on 16 vCPUs (AMD EPYC).", "Our DFT code, DD-RSH-CAM single point (20 atoms, 30 k-points): 44 s on 16 vCPUs (AMD EPYC).", "Our DFT code, DD-RSH-CAM's screened stand-in single point with band energies (20 atoms, 30 k-points, bands at 1 k-point): 63 s on 16 vCPUs (AMD EPYC).", "Our DFT code, r²SCAN single point (20 atoms, 48 k-points): 9 s on 4 vCPUs (AMD EPYC).", "Our DFT code, HSE06 single point with band energies (20 atoms, 30 k-points, bands at 1 k-point): 48 s on 16 vCPUs (AMD EPYC).", "Our DFT code, r²SCAN single point with band energies (20 atoms, 90 k-points, bands at 4 k-points): 15 s on 4 vCPUs (AMD EPYC).", "Our DFT code, r²SCAN DFPT Γ-point phonons, permittivity and Born charges with their ground state (20 atoms, 48 k-points, further k-points of its own for the field's response): 42 s on 16 vCPUs (AMD EPYC).", "pydefect, finite-size charge corrections, 17 runs: 2 s each on 4 vCPUs, summing to 34 s.", "Its runs, timed or not, include those on the perfect crystal, and the semilocal search for the defect's structures."]}}